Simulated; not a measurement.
{"formula": "CuSeO3", "space_group": "Pnma", "property": "surface energy and band edges", "of": {"face": "(1 0 1)", "termination": "O, with 2 Se at 1.25 Å, 2 O at 1.55 Å and 2 O at 2.23 Å beneath it as cut"}, "method": {"name": "r²SCAN on a slab, with HSE06 for the band edges that are marked so", "program": "dft", "known_error": "Magnets with a gap are untested, and on ten faces of other crystals ionisation energies were on average 0.8 eV too low in r²SCAN and 0.4 eV off in HSE06, and up to 1.7 and 1.1 too low."}, "notes": ["The slab was started in the crystal's magnetic order, and no other was tried at the face.", "The band edges are the crystal's own, and leave out the face's states in the gap.", "The moments are sizes, for each element's outermost atoms, however deep those lie. Each is within a sphere whose radius is about 0.4 of its atom's shortest bond, so a change in that bond at the face changes the value by that alone.", "The cut isn't flat, but goes round some atoms.", "The cut breaks 6.8 Cu–O (2.06 Å) bonds per nm², besides 6.8 Cu–O (2.60 Å) contacts, for the two new faces together.", "The slab's atoms weren't shaken in DFT, so any distortion that orders the orbitals at the face may have been missed. In our tests with a U on six faces whose ions have a choice of orbitals, shaking lowered two surface energies, by 12 and 23%.", "The slab is bare and stoichiometric. A learned potential (PET-OMat) chose its cut and starting positions, from which r²SCAN relaxed it, with its middle held. A reconstruction may have been missed.", "The remaining notes are on the crystal's structure and ground state.", "A real form can lie above another if it is made at high pressure or temperature. DFT can also misrank two forms, as r²SCAN puts rutile above anatase, and hcp Co above bcc.", "r²SCAN binds monovalent Cu in oxides too weakly against divalent Cu and the metal, by about 0.1 eV for each Cu atom in our test against measurement. So it makes Cu₂O unstable against CuO and Cu, though the real one is stable.", "r²SCAN can choose the wrong magnetic order, or give one to a crystal that really has none."], "caution": "The crystal's structure or ground state is in some doubt; see the notes after the results.", "structure": {"cell": {"a": 6.073, "b": 7.24, "c": 5.356}, "sites": [["Cu", "4a", 0, 0, 0], ["Se", "4c", 0.0453, 0.25, 0.4937], ["O", "4c", 0.068, 0.25, 0.1664], ["O", "8d", 0.2056, 0.0685, 0.5846]], "relaxed_in": "r²SCAN", "starting_structure": "a calculated one from the Materials Project", "slab": {"atoms": 100, "thickness_A": 20.1, "surface_cell": {"a": 7.24, "b": 8.1, "gamma": 90.0}}}, "values": {"surface_energy_J_per_m2": 0.5, "ionisation_energy_eV": 6.72, "electron_affinity_eV": 5.64, "ionisation_energy_hse06_eV": 7.69, "electron_affinity_hse06_eV": 4.57, "gap_at_face_eV": 0.84, "empty_surface_states_below_conduction_bottom_eV": 0.24, "tensile_surface_stress_averaged_over_directions_N_per_m": 1.1, "outer_atoms_move_out_from_slab_middle_A": {"O": -0.16}, "moment_within_spheres_of_topmost_atoms_μB": {"Cu": 0.64}, "their_moment_within_spheres_in_the_crystal_μB": {"Cu": 0.66}}, "ground_state": {"method": "r²SCAN", "program": "dft", "energy_above_hull_meV_per_atom": 16, "magnetic_order": "ferromagnetic"}, "notes_on_the_results": {"notes": ["The remaining notes are on the crystal's structure and ground state.", "The crystal lies 16 meV per atom above another structure of this formula, one from the Materials Project in space group Pbca.", "Without a U, the gap in r²SCAN of a compound with moments on an open d shell can be several times too narrow."]}, "run_times": {"this_property": ["The learned potential PET-OMat, first guess at the structure, which DFT may not use (20 atoms): 13 s on 4 vCPUs (AMD EPYC).", "The learned potential PET-OMat, screening and relaxations of candidate slabs, 4 runs: from 74 s (at most 96 atoms, 1 face) to 5.5 min (at most 96 atoms, 12 faces) on 16 vCPUs (Intel Xeon), summing to 11 min.", "r²SCAN relaxation in a fixed cell, 6 runs (spin-polarised, cell with vacuum): from 52 s (40 atoms, 9 k-points, 6 steps) to 4.0 min (100 atoms, 15 k-points, 5 steps) on 16 vCPUs (AMD EPYC), summing to 12 min.", "r²SCAN single point, 12 runs (spin-polarised): from 15 s (20 atoms, 140 k-points) to 3.7 min (100 atoms, 18 k-points, cell with vacuum) on 16 vCPUs, summing to 13 min.", "r²SCAN single point with band energies, 3 runs (spin-polarised, cell with vacuum): from 2.0 min (60 atoms, 20 k-points, bands at 16 k-points) to 9.0 min (100 atoms, 18 k-points, bands at 18 k-points) on 16 vCPUs (AMD EPYC), summing to 15 min.", "r²SCAN single point with band energies (20 atoms, 36 k-points, bands at 1 k-point, spin-polarised): 15 s on 4 vCPUs (AMD EPYC).", "HSE06 single point with band energies (20 atoms, 36 k-points, bands at 2 k-points, spin-polarised): 78 s on 16 vCPUs (Intel Xeon).", "HSE06 single point, 3 runs (spin-polarised, cell with vacuum): from 3.9 min (40 atoms, 9 k-points) to 6.2 min (60 atoms, 6 k-points) on 16 vCPUs (AMD EPYC), summing to 15 min.", "Together these used 18 vCPU-hours.", "These runs were for 3 cuts of its faces together."]}}